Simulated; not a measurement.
{"formula": "LuNbO4", "space_group": "P2/c", "property": "point defect", "of": {"defect": "O vacancy", "site": ["O", "4g", 0.2605, 0.4403, 0.9799]}, "method": {"name": "HSE06 supercell at one k-point, with the atoms held where r²SCAN left them after a search in PBEsol, and corrected for its size", "program": "VASP 6.6.1, with our DFT code for the band gap and the permittivities, and pydefect 0.10.1 for the correction", "known_error": "Seven anion vacancies' levels were 0.5 eV from measured ones on average."}, "notes": ["The remaining notes are on the crystal's structure and ground state.", "In a wide-gap oxide of Ti, V, Nb, Ta, Mo or W, the gap in r²SCAN is typically 0 to 15% below the measured edge of absorption, by our tests."], "caution": "Some of these results are doubtful; see the notes after them.", "values": {"host_band_gap_eV": 4.97, "stable_charges": [2, 1, 0], "further_charges_may_be_stable": true, "transition_levels": [{"charges": "+2/+1", "above_valence_band_eV": 3.62, "below_conduction_band_eV": 1.35}, {"charges": "+1/0", "above_valence_band_eV": 3.72, "below_conduction_band_eV": 1.25}]}, "structure": {"cell": {"a": 5.051, "b": 5.358, "c": 5.246, "beta": 95.29}, "sites": [["Lu", "2e", 0, 0.2409, 0.25], ["Nb", "2f", 0.5, 0.7088, 0.25], ["O", "4g", 0.2503, 0.0744, 0.5891], ["O", "4g", 0.2605, 0.4403, 0.9799]], "relaxed_in": "r²SCAN", "starting_structure": "a calculated one from the Materials Project"}, "ground_state": {"method": "r²SCAN", "program": "our DFT code", "energy_above_hull_meV_per_atom": 0, "magnetic_order": "none"}, "notes_on_the_results": {"notes": ["Charges from +2 to 0 were calculated, in a supercell of 96 atoms whose images lie 10.7 Å apart. There, at one mean-value k-point, away from Γ, VASP relaxed seven defect structures with PBEsol, and then, with r²SCAN, the best at each charge that the defect held. A relaxation stops, often at its first step in the second functional, once it is predicted to gain under 4 meV more in the first or 8 meV in the second, and that gain is counted. One that runs out of steps may have up to 50 meV left. The size correction (after Kumagai and Oba) uses a static permittivity of 15 to 23 by axis. Of two sites it is on the one that is lowest at a charge of +2, by 0.44 eV in PBEsol. Its other charges were started only there, and on another site its levels may differ.", "VASP then ran HSE06 on three of the defect's structures and on the perfect cell, with the atoms held. Those are the states that were stable in r²SCAN or might become so, and the hybrid hasn't tested any other charge. The valence-band top is the perfect cell's highest level, moved by r²SCAN's step from its k-point to the true top, and the gap of 5.0 eV is HSE06's by our DFT code.", "As the Fermi level rises through the gap, the defect's charge goes from +2 to +1, then 0. (+2/+1) lies 3.62 eV above the valence-band top and 1.35 eV below the conduction-band bottom. (+1/0) lies 3.72 eV above the valence-band top and 1.25 eV below the conduction-band bottom. No negative state was found to be stable in the gap.", "Counting from the valence-band top, the study from r²SCAN's energies, in the same gap, has (+2/+1) at 3.57 eV; (+1/0) at 3.65 eV.", "At a charge of +2, its 2 nearest Nb (at first 1.96 to 2.29 Å away) move by 0.1 to 0.4 Å outwards, and its nearest Lu (at first 2.29 Å away) moves about 0.15 Å outwards. At a charge of +1, with one unpaired electron and 79% of the atoms' spin on one Nb, its 2 nearest Nb (at first 1.96 to 2.29 Å away) move about 0.1 Å outwards, and its nearest Lu (at first 2.29 Å away) moves about 0.1 Å outwards. At a charge of 0, its 2 nearest Nb (at first 1.96 to 2.29 Å away) move about 0.05 Å inwards, and its nearest Lu (at first 2.29 Å away) moves about 0.05 Å outwards.", "No run was made at a negative charge, since the search stops where PBEsol shows no level of the defect's own for more electrons, so such a state isn't ruled out.", "The charge +1 is stable by only 0.05 eV, which is within this method's error, so it may not be stable at all. In such a compound of Nb, HSE06's gap may be too wide as well as too narrow, and the levels' depths err with it.", "Another form of this crystal is 5 meV per atom lower, so this one may be unstable to a distortion that this supercell can't hold."]}, "run_times": {"this_property": ["Our DFT code, r²SCAN single point (12 atoms, 72 k-points): 8 s on 4 vCPUs (Intel Xeon).", "Our DFT code, HSE06 single point with band energies (12 atoms, 40 k-points, bands at 3 k-points): 52 s on 16 vCPUs (AMD EPYC).", "Our DFT code, r²SCAN single point with band energies (12 atoms, 160 k-points, bands at 4 k-points): 13 s on 4 vCPUs (Intel Xeon).", "Our DFT code, r²SCAN DFPT Γ-point phonons, permittivity and Born charges with their ground state (12 atoms, 72 k-points, further k-points of its own for the field's response): 25 s on 16 vCPUs (AMD EPYC).", "pydefect, finite-size charge corrections, 9 runs: 2 to 3 s each on 4 vCPUs, summing to 20 s.", "Its runs, timed or not, include those on the perfect crystal, and the semilocal search for the defect's structures."]}}